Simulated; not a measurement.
{"formula": "LiPu2Br6", "space_group": "P-31m", "property": "electric field gradients and quadrupole couplings", "method": {"name": "r²SCAN+rVV10", "program": "dft", "known_error": "In our tests on 74 crystals, none a known magnet or with a U, 83 quadrupole couplings lay typically 10% from the measured ones, but small ones can be far off, and in four salts with nearly degenerate d orbitals Fe's Mössbauer splittings were mostly 1.6 to 3 times too large."}, "notes": ["The gradients are for atoms at rest. Vzz is the tensor's principal value of largest size. A coupling is the size of eQVzz/h, for the isotope's tabulated quadrupole moment Q (Stone, IAEA, INDC(NDS)-0833, 2021).", "Spin–orbit coupling is left out, which can move the gradients at and beside Pu. In our tests it moved some heavy elements' by next to nothing, and Bi's in Bi₂Se₃ by over half.", "The remaining notes are on the crystal's structure and ground state.", "A partly filled 5f shell has several states in r²SCAN, and a calculation can end in one that is up to 0.1 eV per atom above the lowest, with another gap and another ranking of the magnetic orders. In our tests, r²SCAN's volumes for metals with moments on plutonium ran from 6% too small to 10% too large. In our tests, r²SCAN put plutonium's dihalides, Pu₂Cl₅ and Pu₂Br₅ 50 to 150 meV per atom below mixtures of the metal and the trihalide. That is doubtful, since a study of the phase diagram of Pu and PuCl₃ found no lower chloride (Los Alamos report LADC-5728).", "The ground state's moments on plutonium are the spins alone, without the orbital moments that spin–orbit coupling brings. The real moments on plutonium, and their order, may be quite different, and in many such metals they vanish.", "DFT can miss strong correlation in the 5f bands of plutonium, so the real states at the Fermi level may be quite different.", "Without a U, r²SCAN+rVV10 can turn an insulating oxide or halide with moments into a metal.", "r²SCAN+rVV10 can give a metal moments that are too large, or that the real one lacks, and can choose the wrong order."], "caution": "The crystal's structure or ground state is in some doubt; see the notes after the results.", "structure": {"cell": {"a": 7.312, "c": 6.232}, "sites": [["Li", "1a", 0, 0, 0], ["Pu", "2c", "1/3", "2/3", 0], ["Br", "6k", 0.319, 0, 0.2499]], "relaxed_in": "r²SCAN+rVV10", "starting_structure": "a calculated one from the Alexandria database"}, "values": {"sites": {"Li": {"Vzz_1e21_V_per_m2": 0.0}, "Pu": {"Vzz_1e21_V_per_m2": null}, "Br": {"Vzz_1e21_V_per_m2": -4.02, "asymmetry": 0.1, "isotope": "79Br", "quadrupole_coupling_size_MHz": 30.0, "highest_NQR_line_MHz": 15.0}}}, "ground_state": {"method": "r²SCAN+rVV10", "program": "dft", "energy_above_hull_meV_per_atom": 37, "magnetic_order": "ferromagnetic", "kind_of_order_is_decided_in_this_method": false}, "notes_on_the_results": {"notes": ["In 10²¹ V/m², Vzz comes out as +14.1 (asymmetry 0.12) at Pu. That isn't given as a value, since the f shell may be partly filled, and this calculation can't be relied on for which of its orbitals are filled.", "Among the atoms of Br, Vzz lies along 3 different directions.", "By Löwdin's projections, Br's p orbital along the axis of Vzz holds 1.83 electrons, and the two across it 1.77 each on average. These counts move charge from anions to cations, so they compare only between sites with like neighbours, and to about 0.03 electron. In our tests an imbalance of under 0.2 electron followed the gradient poorly.", "At Li, Vzz is under 0.005 in size, and is counted as zero.", "The gradients are those of the magnetic state, whose order, uneven filling of the orbitals or slight distortion can give a site a gradient or an asymmetry that the structure's symmetry forbids. Where it makes a site's atoms differ, the largest is given. Vzz runs from −4.02 to −3.28 at Br. An NQR line leaves out the hyperfine field of that order, which would split it.", "The remaining notes are on the crystal's structure and ground state.", "The magnetic order is undecided, since the lowest states are too close to rank with confidence.", "A distortion to a lower symmetry strains the crystal by up to 0.4%, which is averaged out in the structure that is given."]}, "run_times": {"this_property": ["r²SCAN+rVV10 single point with electric field gradients, 2 runs (9 atoms, spin-polarised): 4.0 min (672 k-points) and 8.0 min (1,573 k-points) on 16 vCPUs (Intel Xeon).", "r²SCAN+rVV10 single point (9 atoms, 300 k-points, spin-polarised): 2.1 min on 16 vCPUs (Intel Xeon).", "Together these used 3.8 vCPU-hours."]}}